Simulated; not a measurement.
{"formula": "Zn(OH)2", "space_group": "P2_12_12_1", "property": "band gap under pressure", "method": {"name": "r²SCAN, from cells of slightly less and more volume with the shape and atoms relaxed, at 0 K", "program": "dft", "known_error": "In our tests of r²SCAN on nine mostly stiff crystals without moments, the gap's dE/d ln V was on average 1.0 eV from the measured one and its dE/dP 7 meV per GPa, though a soft crystal's error per GPa can be many times that."}, "notes": ["The remaining notes are on the crystal's structure and ground state.", "The gap in r²SCAN is typically 20 to 30% too narrow, by our tests."], "caution": "The crystal's structure or ground state is in some doubt; see the notes after the results.", "values": {"gap_slope_with_pressure_meV_per_GPa": 25.0, "gap_slope_with_log_volume_eV": -1.13, "least_direct_gap_slope_with_log_volume_eV": -1.13, "hydrostatic_bulk_modulus_GPa": 45.3}, "structure": {"cell": {"a": 4.834, "b": 5.075, "c": 8.533}, "sites": [["Zn", "4a", 0.0717, 0.1471, 0.1238], ["O", "4a", 0.1155, 0.6176, 0.5789], ["O", "4a", 0.1759, 0.8175, 0.2238], ["H", "4a", 0.0325, 0.1391, 0.8427], ["H", "4a", 0.2487, 0.68, 0.1537]], "relaxed_in": "r²SCAN", "starting_structure": "a measured one, of the deuterated compound, from the Crystallography Open Database"}, "ground_state": {"method": "r²SCAN", "program": "dft", "energy_above_hull_meV_per_atom": 0, "band_gap_eV": 3.43, "magnetic_order": "none"}, "notes_on_the_results": {"notes": ["With 2% less and more volume (steps of 0.02 in ln V), and the shape and atoms relaxed, the pressure changes by +0.96 and −0.85 GPa, which is a bulk modulus of 45.3 GPa. Each 1% of volume changes a by 0.46%, b by 0.26% and c by 0.28%.", "The r²SCAN gap changes by +23 meV when squeezed and by −22 meV when stretched, so dE/d ln V is −1.13 eV and dE/dP is 25.0 meV per GPa.", "The gap stays direct, so the least direct gap has nearly the same slope.", "The remaining notes are on the crystal's structure and ground state.", "Only estimates put some other structures of this formula higher, so one may still be lower. They rest partly on a stored DFT result in the DFT code's r²SCAN+rVV10, shifted by a fit to the scale of the DFT code's r²SCAN, and partly on structures that a learned potential relaxed, and DFT didn't."]}, "run_times": {"this_property": ["r²SCAN relaxation in a fixed cell, 6 runs (20 atoms, 180 k-points): from 11 s (2 steps) to 32 s (6 steps) on 16 vCPUs (AMD EPYC), summing to 1.8 min.", "r²SCAN single point with band energies, 3 runs (20 atoms, 48 k-points, bands at 54 k-points): 7 to 11 s each on 16 vCPUs (AMD EPYC), summing to 29 s.", "Together these used 36 vCPU-minutes."]}}